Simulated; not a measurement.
{"formula": "Li3CuF7", "space_group": "Cm", "property": "relaxed structure and formation energy", "method": {"name": "r²SCAN", "program": "dft", "known_error": "On oxides and halides in our tests, it missed measured formation enthalpies by 0.07 eV per atom and volumes by 1% on average. Its competing phases and elements may have used any of our builds. Put on one zero, their energies agreed within 0.13 meV per atom in nine of ten, but about one magnetic run in fifty ended in another state."}, "notes": ["A learned potential took the relaxation's first steps, and DFT finished it. No distortion of lower symmetry was looked for, except any that an order of spins or orbitals brings, so the crystal may be unstable against one.", "The hull is built from a list of measured and predicted phases of these elements, in the same method. Most of those were relaxed by a learned potential and then loosely by DFT, which in a few left the potential's cell as it was.", "In our tests the cohesive energies of 22 transition metals missed by 0.4 eV per atom on average, and a compound carries its elements' errors in proportion.", "A label such as Li1 counts that element's sites, in the structure's order.", "The formation energy is relative to bcc Li, fcc Cu and F₂ molecules.", "Our list of phases has no other structure of this formula, so none was compared.", "Its gap is called direct or indirect in the zone of the magnetic cell, which is twice as large as the crystal's primitive cell and folds its bands.", "r²SCAN can choose the wrong magnetic order, or give one to a crystal that really has none."], "caution": "Some of these results are doubtful; see the notes after them.", "structure": {"cell": {"a": 7.294, "b": 6.627, "c": 5.248, "beta": 109.46}, "sites": [["Li", "2a", 0, 0, 0], ["Li", "4b", 0.1372, 0.2339, 0.532], ["Cu", "2a", 0.4861, 0, 0.8778], ["F", "2a", 0.0279, 0, 0.3556], ["F", "2a", 0.2256, 0, 0.879], ["F", "2a", 0.7238, 0, 0.7917], ["F", "4b", 0.0601, 0.3084, 0.1287], ["F", "4b", 0.412, 0.1954, 0.6218]], "relaxed_in": "r²SCAN", "before_relaxation": {"source": "a calculated one from the Alexandria database", "space_group": "Cm", "cell": {"a": 7.481, "b": 6.694, "c": 5.353, "beta": 109.36}, "sites": [["Li", "2a", 0, 0, 0], ["Li", "4b", 0.1421, 0.2363, 0.541], ["Cu", "2a", 0.4881, 0, 0.8849], ["F", "2a", 0.0288, 0, 0.3588], ["F", "2a", 0.2256, 0, 0.8778], ["F", "2a", 0.7241, 0, 0.7924], ["F", "4b", 0.0594, 0.3057, 0.1354], ["F", "4b", 0.4155, 0.1985, 0.6294]]}}, "values": {"formation_energy_eV_per_atom": -2.297, "energy_above_hull_meV_per_atom": 73, "cohesive_energy_eV_per_atom": 3.64, "band_gap_eV": 0.27, "gap_is_direct": false, "least_direct_gap_eV": 0.44, "density_g_per_cm3": 3.02, "volume_Å3_per_atom": 10.87, "magnetic_order": "antiferromagnetic", "kind_of_order_is_decided_in_this_method": false, "net_moment_μB_per_formula_unit": 0.0, "dimensions_of_bonding": 3, "is_polar": true, "nearest_neighbours_Å": {"Cu–F": 1.78, "Li–F": 1.81}, "neighbours": {"Li1": "5 F (1 at 1.81, 2 at 1.95 and 2 at 2.15 Å)", "Li2": "6 F at 1.84 to 2.31 Å", "Cu": "6 F at 1.78 to 1.93 Å [CuF₆ octahedron, angles 84 to 96°]", "F1": "3 Li (1 at 1.81 and 2 at 1.84 Å)", "F2 and F3": "1 Cu at 1.90 to 1.93 Å and 3 Li (1 at 1.95 and 2 at 2.19 to 2.31 Å)", "F4": "1 Cu at 1.78 Å and 2 Li at 2.06 and 2.15 Å", "F5": "1 Cu at 1.81 Å and 2 Li at 1.91 and 1.92 Å"}, "shortest_distances_of_other_pairs_Å": {"Li–Cu": 2.99, "Li–Li": 3.06}, "lowest_mixture_of_other_formulas": [{"formula": "Li3CuF6", "space_group": "R3", "share_of_atoms": 0.909, "formation_energy_eV_per_atom": -2.603, "structure_is_from": "our own calculations"}, {"formula": "F2", "space_group": "C2/c", "share_of_atoms": 0.091, "formation_energy_eV_per_atom": -0.048, "structure_is_from": "the Materials Project"}], "energy_above_that_mixture_meV_per_atom": 73}, "notes_on_the_results": {"notes": ["Through its 5 F, Li1 shares edges with 2 Li, and corners with 4 Li (Li–F–Li 102 to 112°) and 4 Cu. Through its 6 F, Li2 shares edges with 2 Li and 2 Cu, and corners with 5 Li (Li–F–Li 102 to 145°) and 1 Cu. Through its 6 F, Cu shares edges with 4 Li, and corners with 6 Li.", "The relaxed crystal is itself among the listed phases, one from Alexandria.", "The magnetic order is undecided, since the lowest states are too close to rank with confidence.", "Without a U, the gap in r²SCAN of a compound with moments on an open d shell can be several times too narrow."]}, "run_times": {"relaxation_and_ground_state": ["The learned potential PET-MAD, first guess at the structure, which DFT may not use (11 atoms): 9 s on 4 vCPUs (Intel Xeon).", "r²SCAN single point, 9 runs: from 11 s (11 atoms, 100 k-points, light settings) to 33 s (22 atoms, 48 k-points, spin-polarised, light settings) on 4 vCPUs (Intel Xeon), summing to 3.6 min.", "r²SCAN single point, 6 runs (spin-polarised): from 9 s (22 atoms, 48 k-points, light settings) to 37 s (22 atoms, 160 k-points) on 16 vCPUs (Intel Xeon), summing to 2.0 min.", "r²SCAN relaxation (11 atoms, 144 k-points, spin-polarised, 8 steps): 16 s on 16 vCPUs (AMD EPYC).", "r²SCAN single point with band energies, 3 runs (22 atoms, 160 k-points, spin-polarised): from 16 s (bands at 27 k-points) to 76 s (bands at 181 k-points) on 16 vCPUs, summing to 1.9 min.", "Together these used 83 vCPU-minutes."]}}